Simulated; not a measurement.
{"formula": "Ti2V", "space_group": "P2_1/m", "property": "altermagnetism and spin splitting", "method": {"name": "r²SCAN", "program": "dft", "known_error": "Its classing of a given order agreed with a second analysis for all 137 antiferromagnets in our tests, so it is as sure as the calculated order and structure."}, "notes": ["These values belong to the calculated collinear order, which may well not be the real one, and another order would have others.", "The remaining notes are on the crystal's structure and ground state.", "A non-collinear magnetic order, of which none was calculated, may be lower.", "r²SCAN can give a metal moments that are too large, or that the real one lacks, and can choose the wrong order.", "r²SCAN's large moments on V made several metals' volumes over 5% too large in our tests."], "caution": "The crystal's structure or ground state is in some doubt; see the notes after the results.", "values": {"is_altermagnet": false, "largest_spin_moment_within_a_sphere_μB": 1.68}, "structure": {"cell": {"a": 2.89, "b": 4.396, "c": 7.741, "beta": 90.68}, "sites": [["Ti", "2e", 0.1671, 0.25, 0.1004], ["Ti", "2e", 0.7786, 0.25, 0.4323], ["V", "2e", 0.473, 0.25, 0.7633]], "relaxed_in": "r²SCAN", "starting_structure": "a calculated one from the Open Quantum Materials Database"}, "ground_state": {"method": "r²SCAN", "program": "dft", "energy_above_hull_meV_per_atom": 55, "magnetic_order": "antiferromagnetic", "kind_of_order_is_decided_in_this_method": false}, "notes_on_the_results": {"notes": ["In the calculated order, spins are opposed in all of the V–V pairs at 2.89 Å. The real crystal's pattern can be another.", "It isn't an altermagnet, since a translation takes one spin's atoms to the other's, which makes the two spins' bands the same at every k-point. None of the orders that were searched is one.", "The remaining notes are on the crystal's structure and ground state.", "The crystal's relaxation began in space group P-3m1 with 3 atoms in the primitive cell, and didn't keep that symmetry.", "Started from a learned potential's guess instead, DFT relaxes the crystal into another form, with space group P-3m1 and 16.57 Å³ per atom, which is 19 meV per atom lower, and which the energy above the hull doesn't count.", "The magnetic order is undecided, since the lowest states are too close to rank with confidence."]}}